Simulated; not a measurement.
{"material": "amorphous SiO₂/largely crystalline HfO₂ with an oxide layer of 50% Ge and 50% Zr", "family": "dipole layers between amorphous silica and largely crystalline hafnia", "design": {"dopant": "Ge", "codopant": "Zr", "share": 50}, "added_cations_1e14_per_cm2": {"Ge": 3.63, "Zr": 3.63}, "method": "Learned potentials made this structure. NEP89 quenched the two films, and PET-MAD relaxed them, and then, with every mass set to 25 u, melted the middle of the stack at 5000 K, held it at 3200 K for 4.5 ps, cooled it to 1400 K in 9 ps and then to 100 K, and relaxed it. r²SCAN at 500 eV (PAW, Γ point, dipole correction) then relaxed it for up to 12 steps, towards 0.12 eV/Å. Atoms tagged 0 stayed where the potentials put them, and those tagged 2 moved as one body. The undoped stacks' and crystalline oxides' values were calculated beforehand in the DFT code, with the same PAW files. A threshold shift is the vacuum step of a blank, which is the same stack with a layer of HfO₂, less this stack's.", "check_against_measurements": "This method missed its check: for six elements, differences between mean shifts were 0.32 V off, where 0.25 was allowed and predicting no change gives 0.44. That supports a large change's direction, and not its size. The other quantities are unchecked. No measured shift was compared for Ge. No measured shift was compared for Zr.", "limits": "There is no silicon channel, gate metal or fixed charge, and the layer was put at the interface by hand. The potentials have no explicit long-range electrostatics. PET-MAD's energies favour large dipoles more than r²SCAN's do, so it probably exaggerates differences between layers. The slab's free faces can set its gap. The melt's height is fixed by an assumed volume for each oxide, which the added thickness mostly repeats.", "note": "This is one small glass. Its step scatters from glass to glass by 0.6 to 1.2 V, depending on the layer, so only the mean of many is a prediction. A state's shares are as the DFT code divides it among the atoms, and another division would give other shares.", "zero_of_the_shifts": "The blank only adds HfO₂ to HfO₂, which should shift nothing, yet its vacuum step lies 0.26 ± 0.05 V from that of the stack with no layer, for an unknown cause. So the zero of these shifts is unsure by about that much, and those from the blank were mostly more negative than the measured ones. This layer's mean shift is negative from the blank and positive from the stack with no layer, so the calculation doesn't show which way it moves a threshold.", "threshold_shift_of_all_cells_V": {"mean": -0.046, "standard_error": 0.062, "cells": 127, "mean_from_the_stack_with_no_layer": 0.218}, "r2SCAN": {"vacuum_step_hafnia_less_silica_eV": -1.307, "slab_gap_eV": 3.748, "highest_filled_state_shares": {"Si": 0.0, "O": 0.96, "Hf": 0.04, "Zr": 0.0, "Ge": 0.0}, "lowest_empty_state_shares": {"Si": 0.0, "O": 0.49, "Hf": 0.27, "Zr": 0.03, "Ge": 0.21}, "threshold_shift_V": -0.785, "largest_force_left_eV_per_angstrom": 0.048, "dopants": {"Ge": {"effective_coordination_number": 4.08, "oxygen_bond_angstrom": 1.772, "share_of_its_oxygens_on_Si": 0.06, "share_of_its_oxygens_on_Hf": 1.0}, "Zr": {"effective_coordination_number": 4.94, "oxygen_bond_angstrom": 2.059, "share_of_its_oxygens_on_Si": 0.41, "share_of_its_oxygens_on_Hf": 0.53}}, "Si_O_Si_bridges": 42, "oxygens_on_one_Si": 12, "O_O_bonds": 0}, "structure_from_the_learned_potentials": {"cell_angstrom": [10.5, 10.5, 29.0], "elements": "Si O Si Si Si O O O O Si O O Si O O O O O Si O O Si O O Si Si O Si O Si O O O O Si O O Si O Si O O O Si Si O Si Si Si O Si O O O Si O O O O O O O O Si O O O O O Si O O O Hf Hf Hf Hf Hf Hf O Hf O Hf O O O O O Hf Hf O O O O Hf O O O Hf O O O O O Hf O O O O Hf Hf Hf Hf O O O O O O O O Hf O Hf O O O Hf O O O O Hf O O O O Hf O Hf O O Hf O Zr O O O Ge Zr O O Ge O O O Zr Zr O O O O O O Ge O Ge O", "tags": "111101100011101111100011001001100010010001111001001111000110010000110111121221211111212122211222211112121211212212112211112112211122112222221222111111111111111111111111", "positions_angstrom": [[10.476, 8.12, 11.101], [10.261, 7.342, 12.516], [5.599, 8.836, 10.884], [2.088, 7.036, 9.384], [8.864, 7.868, 6.282], [9.861, 9.595, 11.244], [1.293, 5.656, 9.724], [5.533, 2.681, 6.619], [7.373, 4.471, 5.979], [2.384, 2.802, 8.834], [4.873, 7.523, 11.456], [9.45, 4.298, 10.211], [8.413, 4.136, 15.029], [10.433, 10.126, 8.51], [6.602, 7.792, 13.711], [9.064, 1.222, 9.796], [9.5, 7.454, 9.998], [3.346, 1.694, 9.64], [8.031, 7.44, 9.329], [9.747, 3.645, 5.33], [7.304, 3.575, 8.423], [9.928, 2.061, 5.71], [9.403, 2.968, 14.519], [4.096, 4.08, 14.642], [4.35, 5.27, 8.739], [6.373, 3.944, 7.129], [1.573, 7.995, 10.659], [0.784, 9.171, 7.498], [3.167, 4.187, 8.62], [0.562, 4.394, 10.496], [8.114, 0.967, 12.069], [6.188, 0.344, 5.6], [8.029, 0.079, 7.446], [1.421, 7.861, 8.183], [9.514, 0.677, 11.286], [2.064, 2.247, 7.371], [4.922, 0.519, 7.953], [6.524, 0.985, 11.81], [10.311, 8.581, 6.361], [8.949, 4.845, 6.112], [3.718, 6.763, 8.818], [5.975, 5.46, 12.647], [6.076, 8.666, 16.243], [8.47, 4.604, 8.97], [4.644, 0.721, 9.51], [1.906, 10.106, 6.814], [2.13, 1.106, 6.238], [6.773, 6.206, 13.831], [5.07, 1.144, 6.453], [5.334, 5.141, 7.47], [0.564, 7.717, 13.875], [4.459, 9.696, 10.086], [5.974, 1.26, 10.293], [7.577, 5.897, 9.389], [7.746, 10.481, 5.84], [3.649, 1.097, 5.654], [9.071, 6.394, 5.606], [5.054, 5.101, 10.204], [3.899, 0.122, 13.594], [9.815, 1.931, 7.339], [0.899, 1.515, 5.239], [1.374, 9.052, 13.54], [9.45, 4.824, 7.669], [9.256, 0.728, 8.278], [8.181, 7.773, 7.766], [7.981, 8.925, 5.4], [3.393, 5.53, 12.235], [5.845, 2.084, 12.753], [8.751, 1.072, 5.123], [4.826, 5.89, 11.604], [6.922, 8.412, 10.028], [1.118, 3.049, 9.759], [3.195, 3.809, 18.57], [7.022, 9.128, 23.448], [4.682, 2.035, 18.371], [8.772, 6.544, 22.349], [5.269, 1.292, 22.347], [10.154, 2.013, 19.029], [5.27, 6.541, 22.35], [1.208, 2.084, 17.559], [7.112, 7.276, 19.762], [6.149, 5.918, 15.358], [5.333, 4.159, 16.31], [9.176, 4.934, 16.234], [1.768, 10.423, 23.818], [3.576, 7.988, 18.43], [0.025, 5.135, 21.87], [1.877, 6.331, 20.198], [0.021, 9.13, 23.449], [1.77, 6.542, 22.354], [0.017, 10.384, 21.865], [9.065, 2.086, 17.358], [6.229, 0.481, 14.959], [3.518, 10.379, 21.863], [0.021, 3.878, 23.451], [7.021, 2.405, 22.059], [1.768, 2.728, 23.874], [5.2, 6.415, 20.156], [0.284, 6.016, 16.178], [8.057, 9.817, 17.625], [1.641, 5.673, 17.715], [8.772, 7.979, 23.876], [4.502, 2.233, 16.334], [5.27, 10.42, 23.82], [7.236, 10.412, 19.594], [0.021, 7.661, 22.059], [3.699, 8.757, 15.511], [4.557, 5.956, 17.215], [8.768, 10.421, 23.824], [3.906, 9.627, 19.898], [8.772, 1.293, 22.348], [3.521, 9.128, 23.447], [0.092, 5.925, 19.463], [1.77, 7.982, 23.877], [1.552, 1.014, 14.929], [5.06, 0.964, 20.156], [7.022, 10.378, 21.863], [3.52, 7.654, 22.062], [1.385, 1.238, 20.201], [8.796, 6.248, 20.241], [8.141, 5.326, 13.931], [5.354, 9.286, 14.415], [0.02, 2.412, 22.056], [9.896, 9.079, 17.011], [5.714, 3.663, 18.198], [7.021, 7.655, 22.06], [8.767, 5.17, 23.82], [3.585, 5.972, 19.094], [8.664, 1.333, 20.204], [3.591, 0.026, 18.087], [5.27, 2.728, 23.873], [3.516, 5.127, 21.867], [7.605, 0.859, 16.42], [5.765, 8.944, 19.731], [7.018, 5.129, 21.865], [3.519, 2.405, 22.06], [5.268, 5.17, 23.823], [3.519, 3.877, 23.45], [8.772, 2.729, 23.876], [1.768, 1.294, 22.345], [1.945, 8.951, 20.211], [5.271, 7.98, 23.874], [7.02, 3.876, 23.448], [1.77, 5.171, 23.83], [0.077, 1.942, 15.76], [1.261, 4.001, 15.85], [2.782, 2.477, 13.102], [10.321, 10.341, 18.701], [1.697, 3.812, 17.638], [2.325, 4.471, 13.474], [0.214, 3.986, 18.94], [7.14, 6.733, 17.893], [5.904, 7.06, 16.748], [7.057, 3.349, 15.56], [6.045, 9.88, 12.113], [10.096, 7.8, 15.245], [4.493, 2.014, 14.178], [1.869, 0.478, 13.13], [6.423, 1.074, 18.014], [1.366, 9.105, 16.925], [8.336, 8.826, 19.963], [1.348, 6.318, 14.378], [10.088, 7.136, 17.854], [0.309, 1.25, 12.054], [0.711, 10.085, 20.157], [0.889, 4.4, 12.065], [3.071, 9.095, 17.075], [9.475, 0.153, 15.692]]}, "structure_after_r2SCAN": {"cell_angstrom": [10.5, 10.5, 29.0], "elements": "Si O Si Si Si O O O O Si O O Si O O O O O Si O O Si O O Si Si O Si O Si O O O O Si O O Si O Si O O O Si Si O Si Si Si O Si O O O Si O O O O O O O O Si O O O O O Si O O O Hf Hf Hf Hf Hf Hf O Hf O Hf O O O O O Hf Hf O O O O Hf O O O Hf O O O O O Hf O O O O Hf Hf Hf Hf O O O O O O O O Hf O Hf O O O Hf O O O O Hf O O O O Hf O Hf O O Hf O Zr O O O Ge Zr O O Ge O O O Zr Zr O O O O O O Ge O Ge O", "tags": "111101100011101111100011001001100010010001111001001111000110010000110111121221211111212122211222211112121211212212112211112112211122112222221222111111111111111111111111", "positions_angstrom": [[10.476, 8.141, 11.076], [10.233, 7.354, 12.481], [5.598, 8.851, 10.866], [2.09, 7.037, 9.381], [8.864, 7.868, 6.282], [9.87, 9.618, 11.228], [1.291, 5.66, 9.718], [5.533, 2.681, 6.619], [7.373, 4.471, 5.979], [2.384, 2.802, 8.834], [4.86, 7.545, 11.437], [9.449, 4.306, 10.21], [8.398, 4.177, 14.972], [10.433, 10.126, 8.51], [6.61, 7.839, 13.678], [9.052, 1.233, 9.788], [9.5, 7.48, 9.976], [3.349, 1.704, 9.644], [8.029, 7.443, 9.323], [9.747, 3.645, 5.33], [7.304, 3.575, 8.423], [9.928, 2.061, 5.71], [9.384, 3.01, 14.457], [4.095, 4.108, 14.593], [4.35, 5.27, 8.739], [6.373, 3.944, 7.129], [1.574, 8.003, 10.65], [0.784, 9.171, 7.498], [3.167, 4.187, 8.62], [0.559, 4.401, 10.488], [8.114, 0.965, 12.068], [6.188, 0.344, 5.6], [8.029, 0.079, 7.446], [1.421, 7.861, 8.183], [9.511, 0.695, 11.275], [2.064, 2.247, 7.371], [4.922, 0.519, 7.953], [6.529, 1.003, 11.792], [10.311, 8.581, 6.361], [8.949, 4.845, 6.112], [3.718, 6.763, 8.818], [5.98, 5.498, 12.615], [5.998, 8.717, 16.198], [8.469, 4.606, 8.97], [4.646, 0.733, 9.505], [1.906, 10.106, 6.814], [2.13, 1.106, 6.238], [6.775, 6.255, 13.79], [5.07, 1.144, 6.453], [5.334, 5.141, 7.47], [0.546, 7.745, 13.826], [4.456, 9.713, 10.082], [5.981, 1.274, 10.275], [7.58, 5.901, 9.397], [7.746, 10.481, 5.84], [3.649, 1.097, 5.654], [9.071, 6.394, 5.606], [5.06, 5.108, 10.198], [3.882, 0.159, 13.526], [9.815, 1.931, 7.339], [0.899, 1.515, 5.239], [1.351, 9.078, 13.476], [9.45, 4.824, 7.669], [9.256, 0.728, 8.278], [8.181, 7.773, 7.766], [7.981, 8.925, 5.4], [3.385, 5.554, 12.211], [5.851, 2.109, 12.727], [8.751, 1.072, 5.123], [4.818, 5.911, 11.585], [6.92, 8.422, 10.016], [1.116, 3.055, 9.755], [3.15, 3.846, 18.503], [6.952, 9.145, 23.372], [4.637, 2.072, 18.311], [8.702, 6.561, 22.273], [5.199, 1.309, 22.271], [10.08, 2.061, 18.963], [5.2, 6.558, 22.274], [1.159, 2.127, 17.508], [7.042, 7.297, 19.693], [6.134, 5.957, 15.304], [5.318, 4.206, 16.272], [9.158, 4.975, 16.179], [1.699, 10.44, 23.742], [3.502, 8.012, 18.355], [-0.045, 5.152, 21.794], [1.815, 6.356, 20.136], [-0.049, 9.148, 23.373], [1.7, 6.559, 22.278], [-0.053, 10.401, 21.789], [9.022, 2.141, 17.283], [6.16, 0.516, 14.922], [3.448, 10.396, 21.787], [-0.049, 3.895, 23.375], [6.952, 2.422, 21.983], [1.698, 2.746, 23.798], [5.124, 6.443, 20.082], [0.253, 6.069, 16.128], [7.987, 9.849, 17.546], [1.594, 5.714, 17.672], [8.702, 7.996, 23.8], [4.472, 2.285, 16.289], [5.2, 10.438, 23.743], [7.163, 10.435, 19.514], [-0.048, 7.678, 21.983], [3.636, 8.787, 15.428], [4.495, 5.99, 17.134], [8.698, 10.438, 23.747], [3.84, 9.649, 19.823], [8.702, 1.31, 22.272], [3.451, 9.145, 23.371], [0.028, 5.973, 19.401], [1.7, 7.999, 23.801], [1.518, 1.023, 14.9], [4.989, 0.977, 20.084], [6.952, 10.395, 21.787], [3.45, 7.671, 21.985], [1.328, 1.268, 20.131], [8.731, 6.28, 20.171], [8.14, 5.375, 13.883], [5.315, 9.32, 14.359], [-0.05, 2.429, 21.98], [9.838, 9.116, 16.941], [5.67, 3.704, 18.157], [6.952, 7.672, 21.984], [8.698, 5.187, 23.744], [3.516, 6.0, 19.024], [8.603, 1.352, 20.128], [3.555, 0.052, 18.006], [5.201, 2.746, 23.797], [3.447, 5.144, 21.791], [7.568, 0.903, 16.36], [5.7, 8.964, 19.654], [6.948, 5.146, 21.789], [3.45, 2.422, 21.984], [5.198, 5.187, 23.747], [3.449, 3.894, 23.374], [8.702, 2.746, 23.8], [1.698, 1.311, 22.269], [1.867, 8.984, 20.13], [5.201, 7.997, 23.798], [6.951, 3.893, 23.372], [1.7, 5.188, 23.754], [0.051, 1.982, 15.706], [1.233, 4.048, 15.796], [2.761, 2.503, 13.094], [10.256, 10.397, 18.612], [1.641, 3.854, 17.587], [2.316, 4.496, 13.462], [0.166, 4.03, 18.888], [7.069, 6.764, 17.82], [5.835, 7.103, 16.678], [7.038, 3.402, 15.502], [6.042, 9.9, 12.091], [10.064, 7.841, 15.178], [4.492, 2.045, 14.144], [1.856, 0.507, 13.096], [6.389, 1.138, 17.955], [1.31, 9.14, 16.862], [8.272, 8.853, 19.875], [1.334, 6.363, 14.345], [10.039, 7.184, 17.789], [0.301, 1.29, 12.024], [0.637, 10.124, 20.076], [0.888, 4.417, 12.058], [3.014, 9.128, 16.998], [9.423, 0.203, 15.637]]}, "run_times": ["melt and quench of 2 cells with the learned potential PET-MAD, 64 runs (168 atoms): 2,109 to 6,136 s each on 4 vCPUs (AMD EPYC, Intel Xeon).", "r²SCAN relaxation, 128 runs (168 atoms): 109 to 1,569 s each on 16 vCPUs (AMD EPYC, Intel Xeon).", "HSE06 single point, 4 runs (168 atoms): 424 to 1,477 s each on 16 vCPUs (AMD EPYC, Intel Xeon)."]}